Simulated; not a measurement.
{"formula": "LaEuPd4Si4", "space_group": "P4/mmm", "property": "relaxed structure and formation energy", "method": {"name": "r²SCAN", "program": "dft", "known_error": "On alloys and other crystals with few anions or none in our tests, it missed measured formation enthalpies by 0.05 eV per atom and volumes by 1.5% on average. Its competing phases and elements may have used any of our builds. Put on one zero, their energies agreed within 0.13 meV per atom in nine of ten, but about one magnetic run in fifty ended in another state."}, "notes": ["A learned potential took the relaxation's first steps, and DFT finished it. No distortion of lower symmetry was looked for, except any that an order of spins or orbitals brings, so the crystal may be unstable against one.", "The hull is built from a list of measured and predicted phases of these elements, in the same method. Most of those were relaxed by a learned potential and then loosely by DFT, which in a few left the potential's cell as it was.", "In our tests the cohesive energies of 22 transition metals missed by 0.4 eV per atom on average, and a compound carries its elements' errors in proportion.", "The states at the Fermi level are averaged over about 0.1 eV.", "A label such as Si1 counts that element's sites, in the structure's order.", "Our list of phases has no other structure of this formula, so none was compared.", "r²SCAN puts Eu's filled 4f levels too high, which narrows the gap of a compound of divalent Eu or closes it, and its volume can be 5% too small. It also binds trivalent Eu too weakly, by about 0.6 eV for each Eu atom beyond its usual error, in our test against measurement.", "r²SCAN can choose the wrong magnetic order in a metal."], "structure": {"cell": {"a": 4.262, "c": 9.939}, "sites": [["La", "1a", 0, 0, 0], ["Eu", "1d", 0.5, 0.5, 0.5], ["Pd", "4i", 0, 0.5, 0.2522], ["Si", "2g", 0, 0, 0.3786], ["Si", "2h", 0.5, 0.5, 0.122]], "relaxed_in": "r²SCAN", "before_relaxation": {"source": "a guess, made by putting other elements into another crystal's structure, and relaxing or resizing it with learned potentials", "space_group": "P4/mmm", "cell": {"a": 4.259, "c": 9.964}, "sites": [["La", "1a", 0, 0, 0], ["Eu", "1d", 0.5, 0.5, 0.5], ["Pd", "4i", 0, 0.5, 0.2533], ["Si", "2g", 0, 0, 0.3801], ["Si", "2h", 0.5, 0.5, 0.1218]]}}, "values": {"formation_energy_eV_per_atom": -0.903, "energy_above_hull_meV_per_atom": 2, "cohesive_energy_eV_per_atom": 5.02, "band_gap_eV": 0.0, "states_at_fermi_level_per_eV_per_atom": 0.64, "unenhanced_sommerfeld_coefficient_mJ_per_K2_per_mol_of_atoms": 1.5, "density_g_per_cm3": 7.63, "volume_Å3_per_atom": 18.05, "magnetic_order": "antiferromagnetic", "kind_of_order_is_decided_in_this_method": true, "net_moment_μB_per_formula_unit": 0.0, "dimensions_of_bonding": 3, "is_polar": false, "nearest_neighbours_Å": {"Si–Si": 2.41, "Pd–Si": 2.47, "Eu–Si": 3.25, "La–Si": 3.25}, "neighbours": {"La": "8 Si at 3.25 Å and 8 Pd at 3.29 Å [2 more Si at 3.76 Å]", "Eu": "8 Si at 3.25 Å and 8 Pd at 3.26 Å [2 more Si at 3.76 Å]", "Pd": "4 Si (2 at 2.47 and 2 at 2.49 Å), 4 Pd at 3.01 Å, 2 Eu at 3.26 Å and 2 La at 3.29 Å", "Si1": "1 Si at 2.41 Å, 4 Pd at 2.47 Å and 4 Eu at 3.25 Å", "Si2": "1 Si at 2.43 Å, 4 Pd at 2.49 Å and 4 La at 3.25 Å"}, "lowest_mixture_of_other_formulas": [{"formula": "EuPd2Si2", "space_group": "I4/mmm", "share_of_atoms": 0.5, "formation_energy_eV_per_atom": -0.851, "structure_is_from": "the Materials Project"}, {"formula": "LaPd2Si2", "space_group": "I4/mmm", "share_of_atoms": 0.5, "formation_energy_eV_per_atom": -0.958, "structure_is_from": "the Materials Project"}], "energy_above_that_mixture_meV_per_atom": 2}, "notes_on_the_results": {"notes": ["The formation energy is relative to double hcp La, distorted bcc Eu (antiferromagnetic in r²SCAN), fcc Pd (ferromagnetic in r²SCAN, unlike the real metal; the moments lower that metal by about 10 meV per Pd atom) and diamond Si.", "The relaxed crystal is itself among the listed phases, one built by analogy with a form of LaPrMn₄Si₄."]}, "run_times": {"relaxation_and_ground_state": ["The learned potential PET-OMat, first guess at the structure, which DFT may not use (10 atoms): 10 s on 4 vCPUs (Intel Xeon).", "r²SCAN single point, 5 runs (10 atoms, spin-polarised): from 13 s (192 k-points, light settings) to 25 s (256 k-points, light settings) on 4 vCPUs, summing to 93 s.", "r²SCAN single point, 8 runs (spin-polarised): from 12 s (20 atoms, 96 k-points, light settings) to 49 s (20 atoms, 256 k-points) on 16 vCPUs (Intel Xeon), summing to 3.2 min.", "r²SCAN relaxation, 3 runs (spin-polarised): from 20 s (10 atoms, 216 k-points, 5 steps) to 50 s (20 atoms, 256 k-points, 4 steps) on 16 vCPUs (Intel Xeon), summing to 92 s.", "r²SCAN single point with band energies (20 atoms, 256 k-points, bands at 72 k-points, spin-polarised): 95 s on 16 vCPUs (Intel Xeon).", "Together these used 1.8 vCPU-hours."]}}